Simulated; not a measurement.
{"formula": "C7H14CuN4S2", "space_group": "P2_1", "property": "orbital make-up of the electronic states", "method": {"name": "r²SCAN+rVV10, with Löwdin's projections of the states", "program": "our DFT code", "known_error": "In our tests on 61 crystals, our DFT code and VASP agreed within 0.05 eV on a centre and 1 point on a share nine times in ten, but another choice of orbitals often changes a share by 10 to 60% of itself, and typically moves a centre by 0.1 eV, or by 0.3 for an early metal's d and 0.7 for a metal's p."}, "notes": ["Our DFT code projects the states on free atoms' orbitals, made orthogonal by Löwdin's method, and our own script averages over energy, so counts and shares are approximate.", "A shell's centre is the mean energy of the middle 80% of its filled states, over all its element's atoms, and its marks are the means around their 10% and 90% points. Its count includes its share of the bonds, so a formally empty shell has one too.", "What a shell has below the lowest energy that is counted, as in the 2s bands of N, O and F, is left out, so its count can be short.", "Energies are from the valence-band top, and states are counted down to −12 eV. A shell may have gaps between its marks, so its centre is a mean and needn't be a level. Weight in a distant band can pull a mark far out, and the centre too.", "The shares of the highest filled and the lowest empty state are means over any states that are degenerate with them. Those within 0.3 eV can differ, since a flatter band nearby can outweigh that state.", "The rest of the states lies in shells that aren't named, such as most elements' outer s, or in no orbital, as between the atoms. Most metals' empty p shells aren't projected on, so their neighbours' counts and shares take in part of that weight.", "The remaining notes are on the crystal's structure and ground state.", "Without a U, the gap in r²SCAN+rVV10 of a compound with moments on an open d shell can be several times too narrow.", "r²SCAN+rVV10 can choose the wrong magnetic order, or give one to a crystal that really has none."], "caution": "The crystal's structure or ground state is in some doubt; see the notes after the results.", "values": {"filled_shells": {"Cu 3d": {"electrons_per_atom": 9.3, "centre_eV": -2.44, "lower_mark_eV": -4.9, "upper_mark_eV": -1.0}, "C 2p": {"electrons_per_atom": 2.8, "centre_eV": -5.09, "lower_mark_eV": -8.1, "upper_mark_eV": -3.2}, "N 2p": {"electrons_per_atom": 3.7, "centre_eV": -4.73, "lower_mark_eV": -8.0, "upper_mark_eV": -0.7}, "H 1s": {"electrons_per_atom": 0.6, "centre_eV": -5.55, "lower_mark_eV": -9.7, "upper_mark_eV": -3.0}, "S 3p": {"electrons_per_atom": 4.3, "centre_eV": -2.1, "lower_mark_eV": -5.9, "upper_mark_eV": -0.3}}, "shares_within_0.3_eV_of_the_valence_band_top_percent": {"S 3p": 47, "N 2p": 31, "Cu 3d": 13, "H 1s": 3, "C 2p": 2, "the rest": 5}, "shares_within_0.3_eV_of_the_conduction_band_bottom_percent": {"Cu 3d": 54, "N 2p": 25, "H 1s": 4, "S 3p": 2, "C 2p": 2, "the rest": 12}, "shares_of_the_highest_filled_state_percent": {"N 2p": 37, "S 3p": 32, "Cu 3d": 17, "H 1s": 4, "C 2p": 3, "the rest": 7}, "shares_of_the_lowest_empty_state_percent": {"Cu 3d": 54, "N 2p": 25, "H 1s": 4, "S 3p": 3, "C 2p": 2, "the rest": 12}, "other_spins_edge_below_the_valence_band_top_eV": 0.15, "other_spins_edge_above_the_conduction_band_bottom_eV": 2.97, "top_and_bottom_have_opposite_spins": true}, "structure": {"cell": {"a": 8.028, "b": 6.809, "c": 10.655, "beta": 109.98}, "sites": [["Cu", "2a", 0.1641, -0.0094, 0.4123], ["C", "2a", 0.0764, 0.9567, 0.1134], ["C", "2a", 0.0839, 0.702, 0.805], ["C", "2a", 0.1227, 0.5327, 0.4628], ["C", "2a", 0.1542, 0.3601, 0.8063], ["C", "2a", 0.239, 0.0758, 0.1207], ["C", "2a", 0.3971, 0.0424, 0.2461], ["C", "2a", 0.3991, 0.0081, 0.7126], ["N", "2a", 0.0076, 0.5021, 0.7853], ["N", "2a", 0.0371, 0.4807, 0.5262], ["N", "2a", 0.3231, -0.0187, 0.598], ["N", "2a", 0.3602, 0.1153, 0.364], ["H", "2a", 0.0193, 0.3115, 0.2067], ["H", "2a", 0.0262, 0.4773, 0.9852], ["H", "2a", 0.1008, 0.2116, 0.7882], ["H", "2a", 0.1106, 0.8006, 0.1241], ["H", "2a", 0.1462, 0.7297, 0.7305], ["H", "2a", 0.1841, 0.7145, 0.9049], ["H", "2a", 0.2098, 0.2331, 0.1096], ["H", "2a", 0.2244, 0.3911, 0.7377], ["H", "2a", 0.2461, 0.3713, 0.909], ["H", "2a", 0.2767, 0.0346, 0.0348], ["H", "2a", 0.3368, 0.2635, 0.3545], ["H", "2a", 0.4291, 0.8861, 0.26], ["H", "2a", 0.4705, 0.0997, 0.4473], ["H", "2a", 0.5126, 0.119, 0.2373], ["S", "2a", 0.2421, 0.6029, 0.3744], ["S", "2a", 0.4925, 0.5388, 0.1301]], "relaxed_in": "r²SCAN+rVV10", "starting_structure": "a measured one from the Crystallography Open Database"}, "ground_state": {"method": "r²SCAN+rVV10", "program": "our DFT code", "energy_above_hull_meV_per_atom": 182, "magnetic_order": "ferromagnetic", "kind_of_order_is_decided_in_this_method": false}, "notes_on_the_results": {"notes": ["The remaining notes are on the crystal's structure and ground state.", "Its volume ends 6% smaller than in the measured structure from which it began. The calculation leaves out thermal and zero-point expansion.", "The magnetic order is undecided, since the lowest states are too close to rank with confidence.", "The gap depends on the order: in r²SCAN+rVV10 and on the same k-points, another state, with opposed spins and no net moment, has a gap that is 0.05 eV wider."]}, "run_times": {"this_property": ["Our DFT code, r²SCAN+rVV10 single point with density of states (56 atoms, 48 k-points, 384-point k-mesh for the density of states, spin-polarised): 6.0 min on 16 vCPUs (AMD EPYC)."]}}